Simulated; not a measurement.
{"formula": "Co3S8", "space_group": "R-3", "property": "band gap", "method": {"name": "HSE06, without phonons or spin–orbit coupling", "program": "The DFT code, with its own PAW data", "known_error": "In our tests on 44 magnetic insulators of 3d metals, HSE06 missed the measured gap, mostly an edge of absorption, by 0.7 eV on average, and was usually too wide."}, "notes": ["HSE06 can open a false gap in a magnetic chalcogenide, pnictide or intermetallic compound of V, Cr, Fe, Co or Ni that is really a metal, or make a real gap far too wide: in one of our tests three times the measured one.", "The remaining notes are on the crystal's structure and ground state.", "Without a U, r²SCAN can turn an insulating sulfide or selenide with moments into a metal, as r²SCAN did GaV₄S₈ in our tests, though most such metals had no gap in HSE06 either.", "r²SCAN can give a metal moments that are too large, or that the real one lacks, and can choose the wrong order."], "structure": {"cell": {"a": 7.789, "c": 9.412}, "sites": [["Co", "9d", 0.5, 0, 0.5], ["S", "6c", 0, 0, 0.1138], ["S", "18f", 0.021, 0.2656, 0.3683]], "relaxed_in": "r²SCAN", "starting_structure": "a calculated one, made by putting other elements into a structure from the Materials Project or the Crystallography Open Database and relaxing it with the learned potential PET-OMat"}, "values": {"band_gap_eV": 0.45, "gap_type": null, "least_direct_gap_eV": null, "sizes_of_the_largest_moments_within_atomic_spheres_μB": {"Co": 0.91}}, "ground_state": {"method": "r²SCAN", "program": "dft", "energy_above_hull_meV_per_atom": 14, "band_gap_eV": 0.0, "magnetic_order": "ferromagnetic"}, "notes_on_the_results": {"notes": ["By itself the majority spin has a gap of 0.45 eV, and the minority spin one of 1.79.", "The band edges were sought over the whole zone, but the least direct gap wasn't.", "HSE06's state is the lowest that the DFT code found in a search among other orbitals, spin states and valences, in the ground state's cell and magnetic order.", "It lies 4.1 meV per atom below the state that HSE06 reaches without a search, which over the whole zone has no gap, or one under 0.05 eV.", "That search began from the moments of a lower state that a first one had met.", "Atoms of Co whose moments are alike in size in r²SCAN, at about 0.46 μB, have from 0.26 to 0.91 μB in it.", "Its electrons have less symmetry than the structure, which wasn't relaxed in that state.", "A distortion would probably widen the gap.", "The search can miss a lower state, and doesn't try orders of the charges or orbitals that need a larger cell.", "The gap is from a k-mesh of 108 points, and changes by under 1% on one of 256."]}, "run_times": {"this_property": ["HSE06 single point (11 atoms, 108 k-points, spin-polarised): 42 s on 16 vCPUs (Intel Xeon).", "HSE06 first search for a lower state of the electrons (11 atoms, 108 k-points, spin-polarised): 7.8 min on 16 vCPUs (Intel Xeon).", "HSE06 single point from a lower state's moments (11 atoms, 108 k-points, spin-polarised): 2.0 min on 16 vCPUs (Intel Xeon).", "HSE06 search for a lower state of the electrons (11 atoms, 108 k-points, spin-polarised): 12 min on 16 vCPUs (Intel Xeon).", "HSE06 single point with a search for the band edges (11 atoms, 108 k-points, spin-polarised): 34 s on 16 vCPUs (Intel Xeon).", "HSE06 single point with a search for the band edges, on a denser k-mesh (11 atoms, 256 k-points, spin-polarised): 2.6 min on 16 vCPUs (Intel Xeon).", "HSE06 single point, repeated for the band edges of the state without a search (11 atoms, 108 k-points, spin-polarised): 21 s on 16 vCPUs (Intel Xeon).", "HSE06 single point for the band edges of the state without a search (11 atoms, 108 k-points, spin-polarised): 23 s on 16 vCPUs (Intel Xeon).", "Together these used 7.1 vCPU-hours."]}}